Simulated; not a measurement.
{"formula": "NpCo2Ge2", "space_group": "I4/mmm", "property": "a calculation that gave no result", "of": {"calculation": "a metal's optical spectrum", "settings": {"wavelength": 633, "thickness": 10, "windows": true}}, "method": {"name": "a metal's optical spectrum, for the crystal as relaxed in r²SCAN", "program": "dft"}, "notes": ["The remaining notes are on the crystal's structure and ground state.", "A partly filled 5f shell has several states in r²SCAN, and a calculation can end in one that is up to 0.1 eV per atom above the lowest, with another gap and another ranking of the magnetic orders. In our tests, r²SCAN's volumes for metals with moments on uranium, plutonium or americium ran from 6% too small to 15% too large.", "The ground state's moments on neptunium are the spins alone, without the orbital moments that spin–orbit coupling brings. The real moments on neptunium, and their order, may be quite different, and in many such metals they vanish.", "DFT can miss strong correlation in the 5f bands of neptunium, so the real states at the Fermi level may be quite different.", "r²SCAN can give a metal moments that are too large, or that the real one lacks, and can choose the wrong order."], "caution": "The crystal's structure or ground state is in some doubt; see the notes after the results.", "structure": {"cell": {"a": 4.082, "c": 9.753}, "sites": [["Np", "2a", 0, 0, 0], ["Co", "4d", 0, 0.5, 0.25], ["Ge", "4e", 0, 0, 0.3682]], "relaxed_in": "r²SCAN", "starting_structure": "a calculated one from the Materials Project"}, "ground_state": {"method": "r²SCAN", "program": "dft", "energy_above_hull_meV_per_atom": 0, "magnetic_order": "antiferromagnetic"}, "notes_on_the_results": {"notes": ["It was stopped before it finished.", "The remaining notes are on the crystal's structure and ground state.", "In its magnetic order, a distortion strains the crystal by up to 1.6% and shifts atoms by up to 0.02 Å, which is averaged out in the structure that is given."]}, "run_times": {"this_calculation": ["r²SCAN single point with independent-particle optics, with its SCF unconverged, 2 runs (10 atoms, 576 k-points, 93 empty bands, spin-polarised): 5.0 to 9.1 min each on 16 vCPUs (AMD EPYC).", "r²SCAN single point with independent-particle optics, out of memory (10 atoms, 576 k-points, 93 empty bands, spin-polarised): 4 s on 32 vCPUs (AMD EPYC).", "Together these used 3.8 vCPU-hours."]}}